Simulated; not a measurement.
{"formula": "KAlH4P4O14", "space_group": "P-1", "property": "Seebeck coefficient against doping and temperature", "of": {"carriers": "holes"}, "method": {"name": "Boltzmann equation at a constant relaxation time, on r²SCAN's bands with spin–orbit coupling and without rVV10", "program": "The DFT code and BoltzTraP2 26.3.1", "known_error": "In our only tests with gaps over 1 eV in r²SCAN, on three oxides and TiCoSb, whose gaps reach 2.2 eV, it fell short of all 14 measured coefficients, typically by a third."}, "notes": ["BoltzTraP2 interpolated the bands from 384 k-points that symmetry leaves distinct, and misses further points near the edges by about 1 meV.", "Each mass is that of one parabolic band with as many holes and the same conductivity or Seebeck coefficient.", "The values without an axis are for grains of all orientations side by side. In so low a symmetry the axes are the conductivity's principal ones, which are found anew at each doping and temperature.", "While one sign of carrier conducts, the coefficient depends on how the relaxation time changes with energy, and not on its length. The second set of values has scattering in proportion to the density of states, which in doped crystals missed measurements by more, nearly always falling short, and sometimes had the wrong sign.", "Doping only moves the Fermi level in the static crystal's bands, which is crude at 10²¹ per cm³. Phonon drag and polarons are left out, and whether the crystal can be so doped or so heated isn't calculated.", "The remaining notes are on the crystal's structure and ground state.", "The gap in r²SCAN+rVV10 is typically 20 to 30% too narrow, by our tests."], "caution": "Some of these results are doubtful; see the notes after them.", "values": {"net_doping_per_cm3": [1e+18, 1e+19, 1e+20, 1e+21], "seebeck_coefficient_microvolt_per_K": {"300 K": [747, 548, 351, 156], "600 K": [786, 588, 389, 187], "900 K": [811, 613, 414, 214]}, "seebeck_coefficient_with_scattering_by_density_of_states_microvolt_per_K": {"300 K": [701, 503, 308, 139], "600 K": [778, 580, 382, 186], "900 K": [806, 608, 410, 210]}, "seebeck_coefficient_by_axis_microvolt_per_K": {"best conducting": {"300 K": [751, 553, 355, 161], "600 K": [788, 589, 391, 188], "900 K": [808, 609, 410, 209]}, "second": {"300 K": [733, 534, 337, 139], "600 K": [780, 581, 383, 183], "900 K": [818, 619, 421, 223]}, "third": {"300 K": [746, 548, 350, 151], "600 K": [795, 597, 398, 199], "900 K": [838, 640, 442, 245]}}, "conductivity_over_relaxation_time_1e18_per_ohm_m_s": {"300 K": [0.0065, 0.065, 0.65, 5.9], "600 K": [0.0045, 0.045, 0.45, 4.1], "900 K": [0.0033, 0.033, 0.33, 3.0]}, "conductivity_over_relaxation_time_by_axis_1e18_per_ohm_m_s": {"best conducting": {"300 K": [0.014, 0.14, 1.4, 13], "600 K": [0.01, 0.1, 1.0, 9.3], "900 K": [0.0073, 0.073, 0.72, 6.7]}, "second": {"300 K": [0.0045, 0.045, 0.45, 3.9], "600 K": [0.0029, 0.028, 0.28, 2.5], "900 K": [0.0021, 0.021, 0.2, 1.9]}, "third": {"300 K": [0.00089, 0.0088, 0.087, 0.78], "600 K": [0.00062, 0.0062, 0.062, 0.56], "900 K": [0.00049, 0.0049, 0.049, 0.46]}}, "fermi_level_below_the_valence_band_top_eV": {"300 K": [-0.16, -0.1, -0.04, 0.03], "600 K": [-0.38, -0.26, -0.14, -0.02], "900 K": [-0.62, -0.44, -0.26, -0.07]}, "conductivity_mass_in_electron_masses": {"300 K": [4.3, 4.3, 4.4, 4.8], "600 K": [6.2, 6.2, 6.3, 6.8], "900 K": [8.6, 8.6, 8.7, 9.4]}, "seebeck_mass_in_electron_masses": {"300 K": [7.1, 7.1, 7.1, 6.4], "600 K": [4.8, 4.8, 4.8, 4.3], "900 K": [3.9, 3.9, 3.9, 3.6]}, "highest_power_factor_over_relaxation_time_1e10_W_per_m_K2_s": {"300 K": 15, "600 K": 14, "900 K": 14}, "doping_at_that_power_factor_per_cm3": {"300 K": 7e+20, "600 K": 9e+20, "900 K": 1e+21}, "seebeck_coefficient_at_that_power_factor_microvolt_per_K": {"300 K": 182, "600 K": 198, "900 K": 214}, "gap_of_these_bands_eV": 6.64}, "structure": {"cell": {"a": 4.849, "b": 7.377, "c": 7.648, "alpha": 82.54, "beta": 84.25, "gamma": 74.63}, "sites": [["K", "1a", 0, 0, 0], ["Al", "1c", 0, 0.5, 0], ["H", "2i", 0.1224, 0.7878, 0.4156], ["H", "2i", 0.3093, 0.9965, 0.616], ["P", "2i", 0.3156, 0.2368, 0.3175], ["P", "2i", 0.4214, 0.6085, 0.2294], ["O", "2i", 0.1667, 0.2779, 0.1478], ["O", "2i", 0.1638, 0.1614, 0.4794], ["O", "2i", 0.2483, 0.629, 0.0709], ["O", "2i", 0.2644, 0.4111, 0.8129], ["O", "2i", 0.3054, 0.7807, 0.3364], ["O", "2i", 0.3696, 0.4319, 0.3606], ["O", "2i", 0.3817, 0.8982, 0.7174]], "relaxed_in": "r²SCAN+rVV10", "starting_structure": "a calculated one from the Materials Project"}, "ground_state": {"method": "r²SCAN+rVV10", "program": "dft", "energy_above_hull_meV_per_atom": 0, "magnetic_order": "none"}, "notes_on_the_results": {"notes": ["The bands have a gap of 6.64 eV, against a gap of 6.64 eV without spin–orbit coupling. Without spin–orbit coupling the ground state has a narrower gap, of 6.52 eV, but these bands' own was kept.", "Within 0.3 eV of their top, the valence bands have maxima at the zone-boundary point k = (0.5, 0, 0.5) (one valley), at the zone-boundary point k = (0, 0.5, 0) (one valley, 0.21 eV lower) and at the zone-boundary point k = (0, 0.5, 0) (one valley, 0.24 eV lower). Here k is in the reciprocal axes of the conventional cell. Valleys with a barrier of under 15 meV between them count as one.", "The highest power factor is sought among the dopings of 10¹⁷ to 10²¹ per cm³ that give the coefficient the carriers' own sign, and leave the Fermi level within 0.5 eV of the gap. At 900 K it is still rising at one of those limits."]}, "run_times": {"this_property": ["r²SCAN single point (24 atoms, 40 k-points): 15 s on 4 vCPUs (AMD EPYC).", "r²SCAN single point (24 atoms, 168 k-points): 13 s on 16 vCPUs (AMD EPYC).", "r²SCAN single point with band energies, 3 runs (24 atoms, 40 k-points): from 6 s (bands at 15 k-points) to 11 s (bands at 155 k-points) on 16 vCPUs (AMD EPYC), summing to 27 s.", "r²SCAN+SOC single point with band energies, 3 runs (24 atoms, 40 k-points): from 25 s (bands at 32 k-points) to 1.9 min (bands at 307 k-points) on 16 vCPUs (AMD EPYC), summing to 3.0 min.", "BoltzTraP2, band interpolation and Boltzmann transport (24 atoms, 12 bands, 384 irreducible k-points): 6 s on 4 vCPUs (Intel Xeon).", "BoltzTraP2, band interpolation and search for valleys (24 atoms, 12 bands, 384 irreducible k-points): 6 s on 4 vCPUs (AMD EPYC).", "Together these used 60 vCPU-minutes."]}}